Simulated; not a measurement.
{"formula": "Ag3TeSe3Br", "space_group": "R3m", "property": "spin–orbit splittings at the band edges", "method": {"name": "r²SCAN with spin–orbit coupling", "program": "dft", "known_error": "In our tests on 11 semiconductors with no atom heavier than tellurium, r²SCAN's split-off energies were typically 5% under the measured ones (in Carrier and Wei, arXiv:cond-mat/0403409), while its gaps are usually too narrow, and its spin splittings have had only one test against measurement (Sakano et al., arXiv:1205.3005)."}, "notes": ["The bands, and so the gap, were made self-consistent with spin–orbit coupling, with no atom moved.", "Coordinates of k are in the reciprocal axes of the conventional cell.", "The remaining notes are on the crystal's structure and ground state.", "r²SCAN+rVV10 puts Cu's and Ag's filled d levels too high, so such a compound's gap is typically 0.6 to 1.1 eV too narrow, and can close."], "structure": {"cell": {"a": 8.096, "c": 11.774}, "sites": [["Ag", "9b", 0.1328, 0.8672, 0], ["Te", "3a", 0, 0, 0.6666], ["Se", "9b", 0.1552, 0.8448, 0.7772], ["Br", "3a", 0, 0, 0.3228]], "relaxed_in": "r²SCAN+rVV10", "starting_structure": "a calculated one, made by putting other elements into a structure from the Materials Project or the Crystallography Open Database and relaxing it with the learned potential PET-OMat"}, "values": {"r²SCAN_gap_without_the_coupling_eV": 1.08, "r²SCAN_gap_with_the_coupling_eV": 1.04, "valence_top_at": "zone-boundary point k = (0, 0, 1.5)", "conduction_bottom_at": "near k = (0.01, 0.01, 0)", "valence_spin_splitting_meV": 0, "valence_spin_splitting_coefficient_α_eV_Å": 0.05, "conduction_spin_splitting_meV": 14, "conduction_spin_splitting_coefficient_α_eV_Å": 0.42}, "ground_state": {"method": "r²SCAN+rVV10", "program": "dft", "energy_above_hull_meV_per_atom": 28, "magnetic_order": "none"}, "notes_on_the_results": {"notes": ["Without the coupling, neither edge is a threefold level that lies clear of the other bands, so no split-off energy is given.", "Spins at the valence edge: the band's two branches lie within 1 meV of each other. Near the zone-boundary point k = (0, 0, 1.5) they part by 2αk, with a linear coefficient α of 0.05 eV Å across [0 0 1] and next to nothing along it. The spins circle round the point at right angles to k, in Rashba's pattern. Their component along any one axis makes up at most 50% of their squared length, with each direction of k weighted by its splitting squared. Rashba's pattern makes up 100% of the spins' squared length, with the same weights.", "Spins at the conduction edge: the band's two branches lie 14 meV apart. The edge lies 0.016 Å⁻¹ from Γ, where time reversal makes them meet, and 1.8 meV lower than the band there. Near Γ they part by 2αk, with a linear coefficient α of 0.42 eV Å across [0 0 1] and next to nothing along it. The spins circle round the point at right angles to k, in Rashba's pattern. Their component along any one axis makes up at most 50% of their squared length, with each direction of k weighted by its splitting squared. Rashba's pattern makes up 100% of the spins' squared length, with the same weights."]}, "run_times": {"this_property": ["r²SCAN single point, 2 runs (8 atoms): 5 s (50 k-points) and 19 s (175 k-points) on 4 vCPUs.", "r²SCAN single point with band energies, 2 runs (8 atoms, 50 k-points): 9 s (bands at 13 k-points) and 14 s (bands at 36 k-points) on 4 vCPUs (AMD EPYC).", "r²SCAN+SOC single point with band energies (8 atoms, 50 k-points, with a search for the band edges over many further k-points): 23 s on 16 vCPUs (AMD EPYC).", "Together these used 9.3 vCPU-minutes."]}}